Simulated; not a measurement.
{"formula": "Mg2V4O9", "space_group": "C2/c", "property": "surface energy and work function", "of": {"face": "(1 0 -1)", "termination": "half a plane of O, with half a plane of O at 1.32 Å and O at 1.46 Å beneath it as cut"}, "method": {"name": "r²SCAN on a slab", "program": "dft", "known_error": "In our r²SCAN tests on four faces of Fe and Ni, work functions were 0.25 to 1.0 eV too low, and Fe's mean surface energy matched measurement; other magnets' are untested."}, "notes": ["The slab was started in the crystal's magnetic order, and no other was tried at the face.", "The surface stress is rough: in our test on one face of a metal, it went from 0.8 to 1.9 N/m with the mesh and the thickness.", "The moments are sizes, for each element's outermost atoms, however deep those lie. Each is within a sphere whose radius is about 0.4 of its atom's shortest bond, so a change in that bond at the face changes the value by that alone.", "The cut isn't flat, but goes round some atoms.", "The cut breaks 14.8 V–O (1.94 to 2.07 Å) and 9.9 Mg–O (2.01 to 2.02 Å) bonds per nm², for the two new faces together.", "The slab's atoms weren't shaken in DFT, so any distortion that orders the orbitals at the face may have been missed. In our tests with a U on six faces whose ions have a choice of orbitals, shaking lowered two surface energies, by 12 and 23%.", "The slab is bare and stoichiometric. A learned potential (PET-OMat) chose its cut and starting positions, from which r²SCAN relaxed it, with its middle held. A reconstruction may have been missed, and no other thickness was tried.", "The remaining notes are on the crystal's structure and ground state.", "Without a U, r²SCAN can turn an insulating oxide or halide with moments into a metal.", "r²SCAN can give a metal moments that are too large, or that the real one lacks, and can choose the wrong order."], "caution": "Some of these results are doubtful; see the notes after them.", "structure": {"cell": {"a": 8.646, "b": 4.998, "c": 13.709, "beta": 90.32}, "sites": [["Mg", "8f", -0.0015, 0.0086, 0.3528], ["V", "8f", 0.1623, 0.5058, 0.0176], ["V", "8f", 0.1648, 0.4885, 0.8139], ["O", "4e", 0, 0.3244, 0.25], ["O", "8f", 0.0079, 0.3557, 0.9163], ["O", "8f", 0.163, 0.1605, 0.7509], ["O", "8f", 0.1733, 0.2083, 0.4177], ["O", "8f", 0.1881, 0.1605, 0.0804]], "relaxed_in": "r²SCAN", "starting_structure": "a calculated one from the Alexandria database", "slab": {"atoms": 90, "thickness_A": 11.0, "surface_cell": {"a": 5.0, "b": 16.17, "gamma": 90.0}}}, "values": {"surface_energy_J_per_m2": 1.28, "work_function_eV": 3.84, "tensile_surface_stress_averaged_over_directions_N_per_m": 0.2, "outer_atoms_move_out_from_slab_middle_A": {"O": -1.37}, "moment_within_spheres_of_topmost_atoms_μB": {"V": 0.86}, "their_moment_within_spheres_in_the_crystal_μB": {"V": 1.16}}, "ground_state": {"method": "r²SCAN", "program": "dft", "energy_above_hull_meV_per_atom": 23, "magnetic_order": "ferromagnetic"}, "notes_on_the_results": {"notes": ["Relaxing forms new Mg–O bonds of 2.02 Å in place of severed ones.", "It moves O atoms by up to 2.6 Å, so the values are of a face that has rearranged, and may no longer end as it was cut.", "Relaxed in a learned potential, the crystal itself gains a little by distorting, which may have lowered this surface energy by up to 0.08 J/m².", "In r²SCAN+U (U = 1 eV on V) the crystal is a metal. Here it's relaxed and cut without the U, which our slabs keep only for closed shells, or for magnets with a clear gap. The slab's d or f electrons may still have settled in other orbitals than the crystal's, which isn't checked directly.", "Another cut of this face gives 1.28 J/m²."]}, "run_times": {"this_property": ["The learned potential PET-OMat, first guess at the structure, which DFT may not use (30 atoms): 10 s on 4 vCPUs (AMD EPYC).", "The learned potential PET-OMat, screening and relaxations of candidate slabs, 4 runs: from 1.8 min (at most 96 atoms, 1 face) to 7.1 min (at most 96 atoms, 11 faces) on 16 vCPUs, summing to 17 min.", "r²SCAN relaxation in a fixed cell, 4 runs (spin-polarised, cell with vacuum): from 2.6 min (30 atoms, 64 k-points, 8 steps) to 12 min (90 atoms, 24 k-points, 18 steps) on 16 vCPUs (AMD EPYC), summing to 29 min.", "r²SCAN single point, 7 runs (spin-polarised): from 81 s (30 atoms, 605 k-points) to 6.6 min (90 atoms, 44 k-points, cell with vacuum) on 16 vCPUs (AMD EPYC), summing to 22 min.", "Together these used 18 vCPU-hours.", "These runs were for 4 cuts of its faces together."]}}